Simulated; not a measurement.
{"formula": "CsBeAs", "space_group": "C2/m", "property": "electric field gradients and quadrupole couplings", "method": {"name": "r²SCAN+rVV10", "program": "dft", "known_error": "In our tests on 74 crystals, 83 quadrupole couplings of various elements lay typically 10% from the measured ones, and within 25% four times in five, though small ones can be far off."}, "notes": ["The gradients are for atoms at rest. Vzz is the tensor's principal value of largest size. A coupling is the size of eQVzz/h, for the isotope's tabulated quadrupole moment Q (Stone, IAEA, INDC(NDS)-0833, 2021).", "The remaining notes are on the crystal's structure and ground state.", "The gap in r²SCAN+rVV10 is typically 20 to 30% too narrow, by our tests."], "structure": {"cell": {"a": 13.997, "b": 3.86, "c": 6.611, "beta": 106.71}, "sites": [["Cs", "4i", 0.0904, 0, 0.3098], ["Be", "4i", 0.2164, 0, 0.923], ["As", "4i", 0.3572, 0, 0.1917]], "relaxed_in": "r²SCAN+rVV10", "starting_structure": "a calculated one from the Open Quantum Materials Database"}, "values": {"sites": {"Cs": {"Vzz_1e21_V_per_m2": 6.46, "asymmetry": 0.04, "isotope": "133Cs", "quadrupole_coupling_size_MHz": 0.536, "highest_NQR_line_MHz": 0.115}, "Be": {"Vzz_1e21_V_per_m2": 0.84, "asymmetry": 0.2, "isotope": "9Be", "quadrupole_coupling_size_MHz": 1.08, "highest_NQR_line_MHz": 0.542}, "As": {"Vzz_1e21_V_per_m2": 3.63, "asymmetry": 0.37, "Vzz_axis": "at 88° to its shortest bond (to Be)", "isotope": "75As", "quadrupole_coupling_size_MHz": 27.3, "highest_NQR_line_MHz": 14.0}}}, "ground_state": {"method": "r²SCAN+rVV10", "program": "dft", "energy_above_hull_meV_per_atom": 0, "magnetic_order": "none"}, "notes_on_the_results": {"notes": ["By Löwdin's projections, As's p orbital along the axis of Vzz holds 1.30 electrons, and the two across it 1.21 each on average. These counts move charge from anions to cations, so they compare only between sites with like neighbours, and to about 0.03 electron. In our tests an imbalance of under 0.2 electron followed the gradient poorly."]}, "run_times": {"this_property": ["r²SCAN+rVV10 single point with electric field gradients (6 atoms, 240 k-points): 17 s on 4 vCPUs (Intel Xeon).", "r²SCAN+rVV10 single point (6 atoms, 240 k-points): 20 s on 4 vCPUs (Intel Xeon).", "Together these used 2.5 vCPU-minutes."]}}